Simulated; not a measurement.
{"material": "In(101) on Nb-ended NbB₂(0001) (aluminium diboride structure)", "family": "metal films on borides", "design": {"metal": "In(101)", "substrate": "NbB2(0001):Nb"}, "interface": "In(101) on Nb-ended NbB₂(0001) (aluminium diboride structure)", "metal_structure": "body-centred tetragonal", "model": "A clean film on a clean face, at 0 K. It is strained to a common cell with at least six of its atoms to a layer, and never to a smaller one or a multiple of that, even where the two lattices match, so it usually meets the face at many different sites. The work of adhesion is the work to part them, or twice the metal's surface energy if that is less. The contact angle follows from it by the Young–Dupré equation.", "method": "r²SCAN+rVV10 with PAW at 450 eV, in the DFT code. The learned potential PET-MAD searched for the face's reconstruction and the film's placing, and DFT relaxed the lowest that it found, with the ceramic's lower half held and the film's outer layers rigid. There is no dipole correction. Each material's crystal and surface energy, and an insulator's band edges, were calculated once beforehand, and aren't among this design's timed runs.", "check_against_measurements": {"summary": "The work of adhesion was compared with published wetting, mostly read at second hand (Samsonov 1973, Passerone 2006 and 2007, and others). Nearly all is of liquid drops, whose works were divided by 0.78, the median ratio of the liquids' measured tensions to the calculated surface energies. On 18 pairs, changes were 1.21 J/m² off, against 1.36 for predicting none. All 18 were calculated to wet fully, though 13 were measured at over 90°, perhaps on oxidised faces. Each value is then twice the metal's surface energy, whatever the substrate. With one disputed pair, Cu on TiB₂, the method is no better than predicting no change. The height is unchecked. Those pairs are all on TiB₂, ZrB₂ and HfB₂, so the other borides are unchecked, as are films of Sb, Bi and compounds.", "properties": {"work of adhesion": {"bar": "missed, with an error in a change of 1.21 J/m² where at most 0.45 was allowed, and 55% of signs right where 80% were needed", "least_change_taken_as_resolved": "1.3 J/m²"}}}, "caution": "Some of these results are doubtful; see the notes after them.", "work_of_adhesion_J_per_m2": 1.03, "work_to_part_J_per_m2": 3.31, "work_to_part_before_sides_relax_J_per_m2": 3.41, "work_to_part_by_PET_MAD_J_per_m2": 2.78, "contact_angle_degrees": 0, "metal_surface_energy_J_per_m2": 0.52, "ceramic_surface_energy_mean_of_both_faces_J_per_m2": 3.32, "first_layer_above_highest_ceramic_atom_angstrom": 2.39, "first_layer_to_nearest_ceramic_atom": {"In–B": {"least_angstrom": 3.93, "mean_angstrom": 3.94}, "In–Nb": {"least_angstrom": 2.93, "mean_angstrom": 2.96}}, "in_the_top_angstrom_of_a_cell_of_the_bare_face": "1 Nb", "area_angstrom2": 74.9, "film_principal_strains": [0.0364, -0.0491], "angle_as_laid_between_film_shortest_in_plane_bond_and_face_shortest_repeat_degrees": 19.1, "k_mesh": [3, 3, 1], "structure_relaxed_by_PET_MAD": {"cell_angstrom": [[-1.55, 8.053, 0.0], [-9.299, 0.0, 0.0], [0.0, 0.0, 29.806]], "elements": ["B", "B", "B", "B", "B", "B", "B", "B", "B", "B", "B", "B", "B", "B", "B", "B", "B", "B", "Nb", "Nb", "Nb", "Nb", "Nb", "Nb", "Nb", "Nb", "Nb", "B", "B", "B", "B", "B", "B", "B", "B", "B", "B", "B", "B", "B", "B", "B", "B", "B", "B", "Nb", "Nb", "Nb", "Nb", "Nb", "Nb", "Nb", "Nb", "Nb", "B", "B", "B", "B", "B", "B", "B", "B", "B", "B", "B", "B", "B", "B", "B", "B", "B", "B", "Nb", "Nb", "Nb", "Nb", "Nb", "Nb", "Nb", "Nb", "Nb", "In", "In", "In", "In", "In", "In", "In", "In", "In", "In", "In", "In", "In", "In", "In", "In", "In", "In", "In", "In", "In", "In", "In", "In", "In", "In", "In", "In", "In", "In", "In", "In"], "positions_angstrom": [[-6.2, 1.789, 5.5], [-7.75, 4.474, 5.5], [-9.299, 7.158, 5.5], [-3.1, 1.789, 5.5], [-4.65, 4.474, 5.5], [-6.2, 7.158, 5.5], [-9.299, 1.789, 5.5], [-1.55, 4.474, 5.5], [-3.1, 7.158, 5.5], [-4.65, 0.894, 5.5], [-6.199, 3.579, 5.5], [-7.749, 6.263, 5.5], [-1.55, 0.894, 5.5], [-3.1, 3.579, 5.5], [-4.65, 6.263, 5.5], [-7.749, 0.894, 5.5], [-9.299, 3.579, 5.5], [-1.55, 6.263, 5.5], [-7.749, 8.053, 7.157], [-7.749, 2.684, 7.157], [-9.299, 5.368, 7.157], [-4.65, 8.053, 7.157], [-4.65, 2.684, 7.157], [-6.199, 5.368, 7.157], [-1.55, 8.053, 7.157], [-1.55, 2.684, 7.157], [-3.1, 5.368, 7.157], [-6.199, 1.79, 8.788], [-7.749, 4.474, 8.788], [-9.299, 7.158, 8.788], [-3.1, 1.79, 8.788], [-4.65, 4.474, 8.788], [-6.199, 7.158, 8.788], [-9.299, 1.79, 8.788], [-1.55, 4.474, 8.788], [-3.1, 7.158, 8.788], [-4.65, 0.895, 8.788], [-6.199, 3.579, 8.788], [-7.749, 6.264, 8.788], [-1.55, 0.895, 8.788], [-3.1, 3.579, 8.788], [-4.65, 6.264, 8.788], [-7.749, 0.895, 8.788], [-9.299, 3.579, 8.788], [-1.55, 6.264, 8.788], [-6.198, 0.004, 10.464], [-7.749, 2.684, 10.465], [-9.3, 5.373, 10.468], [-3.098, 0.003, 10.466], [-4.646, 2.685, 10.462], [-6.196, 5.373, 10.468], [0.001, 0.002, 10.465], [-1.552, 2.685, 10.462], [-3.098, 5.372, 10.466], [-6.2, 1.79, 12.138], [-7.75, 4.475, 12.109], [-9.297, 7.161, 12.14], [-3.101, 1.79, 12.147], [-4.648, 4.476, 12.138], [-6.2, 7.16, 12.141], [-9.302, 1.79, 12.137], [-1.552, 4.476, 12.139], [-3.098, 7.16, 12.144], [-4.65, 0.898, 12.151], [-6.198, 3.58, 12.124], [-7.748, 6.269, 12.13], [-1.551, 0.897, 12.152], [-3.1, 3.581, 12.151], [-4.652, 6.264, 12.152], [-7.747, 0.9, 12.15], [-9.303, 3.58, 12.126], [-1.545, 6.265, 12.155], [-7.745, 8.043, 13.692], [-7.754, 2.708, 13.648], [-9.274, 5.355, 13.654], [-4.649, 8.048, 13.683], [-4.666, 2.697, 13.685], [-6.217, 5.349, 13.651], [-1.542, 8.056, 13.683], [-1.542, 2.694, 13.688], [-3.098, 5.377, 13.685], [0.065, 1.878, 16.065], [-4.695, 4.512, 16.096], [-6.276, 1.95, 16.085], [-3.064, 7.216, 16.088], [-6.26, 7.081, 16.074], [-10.792, 4.484, 16.079], [-3.144, 1.767, 16.088], [-9.259, 7.088, 16.084], [-3.864, 1.096, 18.907], [-6.584, 3.088, 18.867], [-9.786, 2.042, 18.94], [-6.016, 6.054, 18.861], [-9.326, 5.072, 18.768], [-3.232, 4.091, 18.78], [-8.692, 8.087, 18.876], [-12.125, 7.116, 19.015], [-2.371, 0.806, 21.607], [-5.083, 2.819, 21.607], [-8.377, 1.813, 21.607], [-4.502, 5.839, 21.607], [-7.796, 4.833, 21.607], [-11.089, 3.826, 21.607], [-7.214, 7.853, 21.607], [-10.508, 6.846, 21.607], [-3.276, 2.516, 24.306], [-5.988, 4.53, 24.306], [-9.282, 3.523, 24.306], [-5.407, 7.55, 24.306], [-8.7, 6.543, 24.306], [-11.994, 5.536, 24.306], [-6.569, 1.51, 24.306], [-11.413, 8.556, 24.306]]}, "structure_relaxed_by_DFT": {"cell_angstrom": [[-1.55, 8.053, 0.0], [-9.299, 0.0, 0.0], [0.0, 0.0, 29.806]], "elements": ["B", "B", "B", "B", "B", "B", "B", "B", "B", "B", "B", "B", "B", "B", "B", "B", "B", "B", "Nb", "Nb", "Nb", "Nb", "Nb", "Nb", "Nb", "Nb", "Nb", "B", "B", "B", "B", "B", "B", "B", "B", "B", "B", "B", "B", "B", "B", "B", "B", "B", "B", "Nb", "Nb", "Nb", "Nb", "Nb", "Nb", "Nb", "Nb", "Nb", "B", "B", "B", "B", "B", "B", "B", "B", "B", "B", "B", "B", "B", "B", "B", "B", "B", "B", "Nb", "Nb", "Nb", "Nb", "Nb", "Nb", "Nb", "Nb", "Nb", "In", "In", "In", "In", "In", "In", "In", "In", "In", "In", "In", "In", "In", "In", "In", "In", "In", "In", "In", "In", "In", "In", "In", "In", "In", "In", "In", "In", "In", "In", "In", "In"], "positions_angstrom": [[-6.2, 1.789, 5.5], [-7.75, 4.474, 5.5], [-9.299, 7.158, 5.5], [-3.1, 1.789, 5.5], [-4.65, 4.474, 5.5], [-6.2, 7.158, 5.5], [-9.299, 1.789, 5.5], [-1.55, 4.474, 5.5], [-3.1, 7.158, 5.5], [-4.65, 0.894, 5.5], [-6.199, 3.579, 5.5], [-7.749, 6.263, 5.5], [-1.55, 0.894, 5.5], [-3.1, 3.579, 5.5], [-4.65, 6.263, 5.5], [-7.749, 0.894, 5.5], [-9.299, 3.579, 5.5], [-1.55, 6.263, 5.5], [-7.749, 8.053, 7.157], [-7.749, 2.684, 7.157], [-9.299, 5.368, 7.157], [-4.65, 8.053, 7.157], [-4.65, 2.684, 7.157], [-6.199, 5.368, 7.157], [-1.55, 8.053, 7.157], [-1.55, 2.684, 7.157], [-3.1, 5.368, 7.157], [-6.199, 1.79, 8.788], [-7.749, 4.474, 8.788], [-9.299, 7.158, 8.788], [-3.1, 1.79, 8.788], [-4.65, 4.474, 8.788], [-6.199, 7.158, 8.788], [-9.299, 1.79, 8.788], [-1.55, 4.474, 8.788], [-3.1, 7.158, 8.788], [-4.65, 0.895, 8.788], [-6.199, 3.579, 8.788], [-7.749, 6.264, 8.788], [-1.55, 0.895, 8.788], [-3.1, 3.579, 8.788], [-4.65, 6.264, 8.788], [-7.749, 0.895, 8.788], [-9.299, 3.579, 8.788], [-1.55, 6.264, 8.788], [-6.201, 0.002, 10.438], [-7.75, 2.684, 10.437], [-9.3, 5.37, 10.439], [-3.103, 0.001, 10.44], [-4.652, 2.686, 10.438], [-6.2, 5.371, 10.439], [0.003, 0.002, 10.44], [-1.55, 2.687, 10.439], [-3.1, 5.369, 10.443], [-6.199, 1.791, 12.113], [-7.751, 4.477, 12.116], [-9.297, 7.162, 12.117], [-3.103, 1.792, 12.112], [-4.65, 4.475, 12.111], [-6.201, 7.162, 12.117], [-9.304, 1.792, 12.113], [-1.55, 4.476, 12.115], [-3.1, 7.162, 12.114], [-4.652, 0.899, 12.115], [-6.201, 3.582, 12.104], [-7.749, 6.27, 12.111], [-1.552, 0.899, 12.114], [-3.102, 3.58, 12.115], [-4.653, 6.266, 12.117], [-7.748, 0.9, 12.118], [-9.304, 3.582, 12.109], [-1.545, 6.267, 12.119], [-7.744, 8.051, 13.67], [-7.754, 2.689, 13.629], [-9.291, 5.371, 13.64], [-4.649, 8.063, 13.646], [-4.66, 2.693, 13.655], [-6.203, 5.364, 13.636], [-1.551, 8.061, 13.646], [-1.555, 2.695, 13.664], [-3.102, 5.37, 13.642], [0.063, 1.902, 16.042], [-4.716, 4.52, 16.066], [-6.301, 1.962, 16.064], [-3.08, 7.211, 16.046], [-6.271, 7.088, 16.047], [-10.775, 4.5, 16.048], [-3.154, 1.789, 16.065], [-9.264, 7.093, 16.06], [-3.99, 1.084, 18.897], [-6.659, 3.097, 18.872], [-9.85, 2.064, 18.938], [-6.056, 6.037, 18.841], [-9.411, 5.092, 18.77], [-3.268, 4.096, 18.769], [-8.756, 8.085, 18.903], [-12.193, 7.156, 19.003], [-2.33, 0.781, 21.606], [-5.042, 2.795, 21.606], [-8.336, 1.788, 21.606], [-4.461, 5.815, 21.606], [-7.754, 4.808, 21.606], [-11.048, 3.801, 21.606], [-7.173, 7.828, 21.606], [-10.467, 6.821, 21.606], [-3.235, 2.492, 24.305], [-5.947, 4.505, 24.305], [-9.24, 3.498, 24.305], [-5.366, 7.525, 24.305], [-8.659, 6.518, 24.305], [-11.953, 5.512, 24.305], [-6.528, 1.485, 24.305], [-11.372, 8.532, 24.305]]}, "work_of_adhesion_is_capped": "The calculated work to part is larger than the metal's own work of cohesion, so the work of adhesion is the latter. The work to part is the interface's, and a margin of under about 0.1 J/m² doesn't settle which would break first.", "notes_on_the_results": {"warnings": ["The first layer's atoms have moved sideways against one another by 1.1 Å in rms, so that layer has turned or rearranged under the rest of the film, and the results are for that structure. In PET-MAD this placing takes 2.78 J/m² to part, against a median of 2.77 for all 16.", "Relaxed from where they part, the two sides would give 3.36 J/m². The work to part is less, since a side lies lower when it's relaxed as it was first made."]}, "run_times": ["search of a film's placings with PET-MAD (113 atoms): 93 s on 16 vCPUs (AMD EPYC).", "r²SCAN+rVV10 relaxation of a slab, 5 runs (32 to 113 atoms): 28 to 144 s each on 16 vCPUs (AMD EPYC)."]}